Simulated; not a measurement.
{"formula": "BaSm2CoO5", "space_group": "Immm", "property": "effective masses", "method": {"name": "r²SCAN+U without spin–orbit coupling or phonons, as the bare bands' conductivity masses, averaged over each edge's carriers at 300 K", "program": "Our DFT code and BoltzTraP2 26.3.1"}, "notes": ["A carrier's mass is the harmonic mean over directions.", "The distance to the next band is the least at one k-point, among the states within 0.1 eV of the edge.", "The masses are averaged over magnetic domains.", "Real 4f levels, which are left out, can lie within the gap, and then take the place of a band edge.", "The moments are held in their order, which a real crystal may have lost at 300 K. Another order, even of nearly the same energy, can halve or double a heavy mass.", "These masses can depend strongly on the U, and with the same U two codes differed by a quarter in one of our tests. Real carriers in such a crystal may hop as small polarons, which are left out.", "The remaining notes are on the crystal's structure and ground state.", "Sm is calculated as trivalent, with its 4f electrons held in the core, so their moment and levels are left out. Its PAW file is pslibrary's, regenerated with an added f projector that was set by agreement with VASP.", "Sm's empty 4f level may really lie below the conduction band, and narrow the gap.", "In our tests on oxides, the gap in r²SCAN with a U missed measured ones by 0.5 eV on average, and was about as often too wide as too narrow.", "r²SCAN+U can choose the wrong magnetic order, or give one to a crystal that really has none."], "caution": "Some of these results are doubtful; see the notes after them.", "structure": {"cell": {"a": 3.79, "b": 5.889, "c": 11.718}, "sites": [["Ba", "2a", 0, 0, 0], ["Sm", "4j", 0.5, 0, 0.2969], ["Co", "2c", 0.5, 0.5, 0], ["O", "2d", 0.5, 0, 0.5], ["O", "8l", 0, 0.2421, 0.3523]], "relaxed_in": "r²SCAN+U (U = 2.3 eV on Co)", "starting_structure": "a measured one from the Crystallography Open Database"}, "values": {"electron_mass_mₑ": 0.84, "electron_masses_by_direction_mₑ": {"along c": 0.59, "along b": 0.96, "along a": 1.2}, "electron_density_of_states_mass_mₑ": 0.84, "effective_density_of_conduction_states_at_300_K_per_cm3": 1.9e+19, "distance_to_the_next_conduction_band_of_its_spin_eV": 0.67, "hole_mass_mₑ": 5.2, "hole_masses_by_direction_mₑ": {"along a": 2.2, "along c": 12, "along b": 32}, "hole_density_of_states_mass_mₑ": 7.6, "effective_density_of_valence_states_at_300_K_per_cm3": 5.3e+20, "distance_to_the_next_valence_band_of_its_spin_eV": 0.21}, "ground_state": {"method": "r²SCAN+U", "program": "our DFT code", "energy_above_hull_meV_per_atom": 0, "magnetic_order_without_4f_moments": "antiferromagnetic"}, "notes_on_the_results": {"notes": ["The magnetic cell is twice as large as the crystal's primitive cell. That folds the bands, so the next band can be the same one, brought from another wavevector."], "on_the_method": {"known_error": "We have no test on magnets or on bands as narrow as its holes', whose masses depend strongly on the functional and the U, and whose real carriers often hop as small polarons."}}, "run_times": {"this_property": ["Our DFT code, r²SCAN+U single point with band energies, 5 runs (18 atoms, 162 k-points, spin-polarised): from 30 s (bands at 72 k-points) to 88 s (bands at 320 k-points) on 16 vCPUs, summing to 4.0 min.", "BoltzTraP2, band interpolation and Boltzmann transport (18 atoms, 8 bands, 473 irreducible k-points): 7 s on 4 vCPUs (Intel Xeon).", "Together these used 65 vCPU-minutes."]}}